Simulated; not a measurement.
{"formula": "HfTi6Sn4", "space_group": "R-3m", "property": "surface energy and work function", "of": {"face": "(1 0 -1 1)", "terminations": ["TiSn, with Hf at 0.58 Å beneath it as cut", "Sn, with 2 Ti at 0.32 Å beneath it as cut"]}, "method": {"name": "r²SCAN on a slab", "program": "dft", "known_error": "In our r²SCAN tests on four faces of Fe and Ni, work functions were 0.25 to 1.0 eV too low, and Fe's mean surface energy matched measurement; other magnets' are untested."}, "notes": ["The surface stress is rough: in our test on one face of a metal, it went from 0.8 to 1.9 N/m with the mesh and the thickness.", "The moments are sizes, for each element's outermost atoms, however deep those lie. Each is within a sphere whose radius is about 0.4 of its atom's shortest bond, so a change in that bond at the face changes the value by that alone.", "The cut breaks 18.2 Ti–Sn (2.85 to 2.90 Å), 13.6 Ti–Ti (2.79 to 3.18 Å), 6.8 Hf–Sn (3.31 Å) and 2.3 Sn–Sn (3.31 Å) bonds per nm², for the two new faces together.", "The slab's two sides differ, so its energy and stress are their means, and any pair of numbers is in the order of the terminations.", "The slab is bare and stoichiometric. A learned potential (PET-OMat) chose its cut and starting positions, from which r²SCAN relaxed it, with its middle held. A reconstruction may have been missed, and no other thickness was tried.", "The values leave out spin–orbit coupling.", "The remaining notes are on the crystal's structure and ground state.", "r²SCAN can give a metal moments that are too large, or that the real one lacks, and can choose the wrong order."], "caution": "Some of these results are doubtful; see the notes after them.", "structure": {"cell": {"a": 5.727, "c": 22.515}, "sites": [["Hf", "3a", 0, 0, 0], ["Ti", "18h", 0.1622, 0.8378, 0.439], ["Sn", "6c", 0, 0, 0.1259], ["Sn", "6c", 0, 0, 0.332]], "relaxed_in": "r²SCAN", "starting_structure": "a calculated one from the Open Quantum Materials Database", "slab": {"atoms": 66, "thickness_A": 14.5, "surface_cell": {"a": 5.73, "b": 15.37, "gamma": 90.0}}}, "values": {"mean_surface_energy_J_per_m2": 1.56, "work_function_eV": [4.16, 4.06], "mean_tensile_surface_stress_averaged_over_directions_N_per_m": 1.5, "outer_atoms_move_out_from_slab_middle_A": [{"Sn": 0.19, "Ti": -0.11}, {"Sn": -0.2}], "moment_within_spheres_of_topmost_atoms_μB": [{"Ti": 1.08}, {"Ti": 1.23}], "their_moment_within_spheres_in_the_crystal_μB": [{"Ti": 0.7}, {"Ti": 0.7}]}, "ground_state": {"method": "r²SCAN", "program": "dft", "energy_above_hull_meV_per_atom": 14, "magnetic_order": "antiferromagnetic", "kind_of_order_is_decided_in_this_method": false}, "notes_on_the_results": {"notes": ["The slab was started in the crystal's magnetic order, and no other was tried, but the spins of some Ti atoms near a face turned over.", "Another cut of this face gives 1.53 J/m².", "The remaining notes are on the crystal's structure and ground state.", "The magnetic order is undecided, since the lowest states are too close to rank with confidence."]}, "run_times": {"this_property": ["The learned potential PET-OMat, first guess at the structure, which DFT may not use (22 atoms): 7 s on 4 vCPUs (AMD EPYC).", "The learned potential PET-OMat, screening and relaxations of candidate slabs, 4 runs (at most 96 atoms): from 47 s (1 face) to 2.6 min (10 faces) on 16 vCPUs, summing to 5.3 min.", "r²SCAN relaxation in a fixed cell, 4 runs (spin-polarised, cell with vacuum): from 38 s (22 atoms, 49 k-points, 4 steps) to 29 min (66 atoms, 21 k-points, 8 steps) on 16 vCPUs, summing to 41 min.", "r²SCAN single point, 7 runs (spin-polarised): from 42 s (22 atoms, 100 k-points, cell with vacuum) to 13 min (66 atoms, 40 k-points, cell with vacuum) on 16 vCPUs, summing to 38 min.", "Together these used 23 vCPU-hours.", "These runs were for 4 cuts of its faces together."]}}